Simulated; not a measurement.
{"material": "amorphous SiO₂/largely crystalline HfO₂ with an oxide layer of 75% Ta and 25% V", "family": "dipole layers between amorphous silica and largely crystalline hafnia", "design": {"dopant": "Ta", "codopant": "V", "share": 25}, "added_cations_1e14_per_cm2": {"Ta": 5.44, "V": 1.81}, "method": "Learned potentials made this structure. NEP89 quenched the two films, and PET-MAD relaxed them, and then, with every mass set to 25 u, melted the middle of the stack at 5000 K, held it at 3200 K for 4.5 ps, cooled it to 1400 K in 9 ps and then to 100 K, and relaxed it. r²SCAN at 500 eV (PAW, Γ point, dipole correction) then relaxed it for up to 12 steps, towards 0.12 eV/Å. Atoms tagged 0 stayed where the potentials put them, and those tagged 2 moved as one body. The undoped stacks' and crystalline oxides' values were calculated beforehand in the DFT code, with the same PAW files. A threshold shift is the vacuum step of a blank, which is the same stack with a layer of HfO₂, less this stack's.", "check_against_measurements": "This method missed its check: for six elements, differences between mean shifts were 0.32 V off, where 0.25 was allowed and predicting no change gives 0.44. That supports a large change's direction, and not its size. The other quantities are unchecked. No measured shift was compared for V.", "limits": "There is no silicon channel, gate metal or fixed charge, and the layer was put at the interface by hand. The potentials have no explicit long-range electrostatics. PET-MAD's energies favour large dipoles more than r²SCAN's do, so it probably exaggerates differences between layers. The slab's free faces can set its gap. The melt's height is fixed by an assumed volume for each oxide, which the added thickness mostly repeats.", "note": "This is one small glass. Its step scatters from glass to glass by 0.6 to 1.2 V, depending on the layer, so only the mean of many is a prediction. A state's shares are as the DFT code divides it among the atoms, and another division would give other shares.", "zero_of_the_shifts": "The blank only adds HfO₂ to HfO₂, which should shift nothing, yet its vacuum step lies 0.26 ± 0.05 V from that of the stack with no layer, for an unknown cause. So the zero of these shifts is unsure by about that much, and those from the blank were mostly more negative than the measured ones. This layer's mean shift is negative from the blank and positive from the stack with no layer, so the calculation doesn't show which way it moves a threshold.", "threshold_shift_of_all_cells_V": {"mean": -0.199, "standard_error": 0.051, "cells": 126, "mean_from_the_stack_with_no_layer": 0.058}, "r2SCAN": {"vacuum_step_hafnia_less_silica_eV": -2.411, "slab_gap_eV": 2.366, "highest_filled_state_shares": {"O": 0.95, "Si": 0.03, "Hf": 0.0, "Ta": 0.0, "V": 0.02}, "lowest_empty_state_shares": {"O": 0.25, "Si": 0.01, "Hf": 0.0, "Ta": 0.01, "V": 0.72}, "threshold_shift_V": 1.116, "largest_force_left_eV_per_angstrom": 0.074, "dopants": {"Ta": {"effective_coordination_number": 4.56, "oxygen_bond_angstrom": 1.92, "share_of_its_oxygens_on_Si": 0.23, "share_of_its_oxygens_on_Hf": 0.54}, "V": {"effective_coordination_number": 3.89, "oxygen_bond_angstrom": 1.755, "share_of_its_oxygens_on_Si": 0.38, "share_of_its_oxygens_on_Hf": 0.0}}, "Si_O_Si_bridges": 43, "oxygens_on_one_Si": 10, "O_O_bonds": 0}, "structure_from_the_learned_potentials": {"cell_angstrom": [10.5, 10.5, 30.0], "elements": "O O Si O O O O Si O O O Si O O O Si O Si Si O O O O O O O Si O Si Si O O O Si O O Si O Si O Si O O O O Si O O Si O Si O O O O Si O O Si O O Si Si O O Si Si O Si Si O O O O Hf O O O O O O O O O Hf Hf O Hf Hf O O Hf O Hf O O O Hf O Hf Hf O O O O O O Hf Hf O O O Hf Hf O O Hf O Hf O O Hf O O O Hf O O O O Hf Hf O Hf O O O Hf O O O O Hf Hf O O Ta V Ta O O O O O V O Ta O O O O Ta O Ta O O O O O O Ta O", "tags": "1000100110000110010010110010011010101111100110011111001110000100111100112212111222122212111221121121212122212211121212112222122111122211211121211111111111111111111111111111", "positions_angstrom": [[6.393, 8.384, 10.051], [10.329, 9.98, 5.566], [3.38, 1.358, 6.269], [6.757, 5.049, 8.463], [0.852, 9.106, 9.903], [6.169, 8.656, 5.766], [4.841, 9.188, 7.948], [3.875, 9.405, 12.097], [3.72, 0.125, 18.61], [3.032, 5.545, 5.341], [8.821, 7.913, 5.642], [7.364, 7.682, 6.309], [7.902, 3.769, 6.494], [8.722, 7.299, 10.309], [2.422, 2.043, 10.133], [0.332, 0.782, 6.384], [10.494, 8.426, 7.674], [3.851, 2.227, 9.378], [10.331, 9.633, 8.764], [9.469, 2.91, 8.49], [6.488, 4.819, 11.06], [4.723, 3.605, 9.09], [6.251, 7.159, 17.143], [6.342, 0.254, 9.228], [10.488, 4.592, 6.786], [1.016, 7.548, 5.375], [10.103, 3.63, 9.797], [3.54, 8.05, 6.003], [9.413, 3.357, 6.93], [6.613, 8.984, 13.448], [9.049, 4.543, 10.565], [0.295, 0.471, 7.988], [0.047, 2.5, 10.856], [10.304, 8.426, 6.044], [5.15, 8.69, 12.783], [1.853, 0.997, 5.949], [1.001, 9.113, 11.511], [7.84, 8.602, 12.456], [6.448, 1.402, 10.361], [3.215, 3.2, 14.73], [1.373, 1.743, 11.35], [9.912, 2.078, 6.062], [6.963, 6.157, 6.006], [7.074, 2.72, 9.684], [0.833, 4.585, 9.261], [3.625, 4.202, 6.107], [1.872, 6.428, 7.506], [2.447, 8.608, 12.085], [7.869, 8.297, 9.384], [4.176, 9.618, 10.507], [6.2, 4.09, 9.626], [0.946, 0.222, 11.782], [3.558, 1.579, 7.876], [3.666, 2.724, 5.418], [4.842, 1.663, 10.576], [5.371, 9.469, 9.429], [3.63, 0.25, 13.009], [4.324, 0.111, 5.802], [2.386, 6.914, 6.023], [5.187, 4.408, 6.474], [7.48, 7.823, 7.909], [8.874, 7.478, 11.922], [4.714, 9.126, 6.347], [2.556, 3.998, 7.33], [10.368, 8.134, 12.184], [7.98, 4.624, 11.782], [3.208, 4.116, 16.054], [1.943, 2.314, 12.751], [6.7, 4.818, 6.852], [1.29, 4.928, 7.742], [8.47, 6.016, 12.551], [8.798, 9.653, 9.283], [6.364, 5.767, 24.595], [1.114, 8.521, 22.834], [2.828, 3.382, 19.362], [1.106, 5.793, 22.643], [6.549, 7.243, 20.427], [9.981, 1.909, 20.79], [4.109, 0.965, 15.698], [4.618, 8.523, 22.822], [4.617, 0.548, 22.637], [6.365, 0.517, 24.59], [8.223, 10.085, 19.159], [2.862, 5.768, 24.589], [9.867, 9.641, 23.132], [8.113, 1.804, 24.227], [4.761, 5.005, 18.923], [8.113, 7.053, 24.224], [1.207, 0.743, 20.592], [1.199, 2.142, 18.985], [8.592, 9.454, 15.665], [4.614, 1.806, 24.221], [4.613, 3.271, 22.832], [4.543, 0.738, 20.613], [9.668, 7.226, 20.602], [9.864, 8.206, 24.659], [6.372, 4.692, 21.056], [8.2, 0.919, 20.611], [6.362, 8.208, 24.646], [4.561, 6.315, 20.459], [4.614, 7.058, 24.216], [9.633, 4.274, 17.398], [6.362, 2.958, 24.656], [6.048, 10.475, 17.692], [1.11, 3.269, 22.831], [9.861, 5.764, 24.595], [8.12, 8.518, 22.834], [9.876, 8.841, 19.179], [9.86, 4.388, 23.124], [9.861, 2.956, 24.652], [9.81, 4.628, 20.76], [4.675, 8.035, 19.174], [8.042, 5.978, 20.525], [2.861, 4.389, 23.124], [1.214, 4.712, 18.916], [2.868, 8.207, 24.646], [10.038, 3.267, 19.189], [9.868, 0.515, 24.603], [0.384, 5.792, 17.04], [2.991, 9.929, 21.051], [2.862, 2.957, 24.651], [2.867, 9.64, 23.12], [8.12, 0.542, 22.646], [4.615, 5.793, 22.639], [9.883, 9.914, 21.022], [1.112, 1.804, 24.223], [2.869, 0.516, 24.588], [4.63, 2.285, 19.227], [2.658, 7.237, 20.215], [6.18, 9.876, 20.765], [6.381, 3.348, 19.496], [6.364, 4.389, 23.126], [8.111, 3.264, 22.832], [1.111, 7.055, 24.223], [7.403, 5.08, 18.763], [9.228, 0.929, 13.823], [8.112, 5.792, 22.642], [0.979, 6.117, 20.402], [2.908, 4.784, 20.916], [8.166, 2.475, 19.176], [1.11, 0.546, 22.642], [6.389, 1.894, 20.918], [6.371, 9.64, 23.121], [6.554, 8.845, 18.962], [6.787, 7.896, 14.666], [1.27, 0.647, 15.059], [8.017, 7.747, 16.114], [8.603, 3.496, 15.808], [10.001, 0.312, 15.851], [9.601, 6.82, 15.855], [7.469, 4.995, 16.001], [1.226, 9.642, 19.349], [4.549, 5.04, 16.092], [9.657, 3.949, 14.744], [7.744, 1.52, 13.39], [9.414, 1.888, 16.574], [6.057, 5.293, 17.189], [3.246, 3.07, 17.318], [7.252, 0.997, 11.682], [6.027, 2.99, 17.375], [2.837, 2.005, 20.89], [4.861, 1.371, 17.34], [2.616, 8.204, 17.208], [2.77, 1.416, 14.226], [8.292, 7.924, 18.09], [7.458, 2.441, 14.969], [6.739, 0.053, 13.917], [0.483, 7.1, 18.554], [7.947, 3.266, 12.657], [10.39, 9.912, 17.359], [2.914, 8.811, 18.81], [1.928, 5.082, 16.11]]}, "structure_after_r2SCAN": {"cell_angstrom": [10.5, 10.5, 30.0], "elements": "O O Si O O O O Si O O O Si O O O Si O Si Si O O O O O O O Si O Si Si O O O Si O O Si O Si O Si O O O O Si O O Si O Si O O O O Si O O Si O O Si Si O O Si Si O Si Si O O O O Hf O O O O O O O O O Hf Hf O Hf Hf O O Hf O Hf O O O Hf O Hf Hf O O O O O O Hf Hf O O O Hf Hf O O Hf O Hf O O Hf O O O Hf O O O O Hf Hf O Hf O O O Hf O O O O Hf Hf O O Ta V Ta O O O O O V O Ta O O O O Ta O Ta O O O O O O Ta O", "tags": "1000100110000110010010110010011010101111100110011111001110000100111100112212111222122212111221121121212122212211121212112222122111122211211121211111111111111111111111111111", "positions_angstrom": [[6.386, 8.435, 10.05], [10.329, 9.98, 5.566], [3.38, 1.358, 6.269], [6.757, 5.049, 8.463], [0.845, 9.136, 9.918], [6.169, 8.656, 5.766], [4.841, 9.188, 7.948], [3.85, 9.513, 12.09], [3.703, 0.464, 18.552], [3.032, 5.545, 5.341], [8.821, 7.913, 5.642], [7.364, 7.682, 6.309], [7.902, 3.769, 6.494], [8.709, 7.354, 10.32], [2.405, 2.075, 10.114], [0.332, 0.782, 6.384], [10.494, 8.426, 7.674], [3.84, 2.237, 9.368], [10.331, 9.633, 8.764], [9.469, 2.91, 8.49], [6.462, 4.883, 11.042], [4.723, 3.605, 9.09], [6.24, 7.433, 17.136], [6.324, 0.294, 9.214], [10.488, 4.592, 6.786], [1.016, 7.548, 5.375], [10.08, 3.67, 9.782], [3.54, 8.05, 6.003], [9.413, 3.357, 6.93], [6.596, 9.119, 13.436], [9.033, 4.613, 10.532], [0.295, 0.471, 7.988], [0.009, 2.549, 10.853], [10.304, 8.426, 6.044], [5.137, 8.824, 12.776], [1.853, 0.997, 5.949], [0.984, 9.18, 11.524], [7.823, 8.702, 12.455], [6.43, 1.437, 10.346], [3.187, 3.422, 14.642], [1.347, 1.808, 11.322], [9.912, 2.078, 6.062], [6.963, 6.157, 6.006], [7.07, 2.756, 9.697], [0.83, 4.6, 9.261], [3.625, 4.202, 6.107], [1.872, 6.428, 7.506], [2.433, 8.7, 12.108], [7.857, 8.332, 9.372], [4.151, 9.677, 10.494], [6.184, 4.115, 9.626], [0.93, 0.294, 11.779], [3.558, 1.579, 7.876], [3.666, 2.724, 5.418], [4.829, 1.692, 10.584], [5.354, 9.505, 9.423], [3.6, 0.372, 12.987], [4.324, 0.111, 5.802], [2.386, 6.914, 6.023], [5.187, 4.408, 6.474], [7.48, 7.823, 7.909], [8.85, 7.566, 11.926], [4.714, 9.126, 6.347], [2.556, 3.998, 7.33], [10.341, 8.221, 12.205], [7.961, 4.722, 11.739], [3.204, 4.35, 15.954], [1.915, 2.447, 12.698], [6.7, 4.818, 6.852], [1.29, 4.928, 7.742], [8.439, 6.096, 12.539], [8.791, 9.682, 9.269], [6.363, 6.116, 24.531], [1.113, 8.87, 22.771], [2.828, 3.678, 19.302], [1.104, 6.142, 22.579], [6.563, 7.563, 20.357], [9.973, 2.215, 20.737], [4.144, 1.24, 15.654], [4.617, 8.871, 22.759], [4.615, 0.896, 22.574], [6.363, 0.865, 24.527], [8.223, 10.345, 19.114], [2.86, 6.117, 24.525], [9.866, 9.989, 23.068], [8.111, 2.152, 24.164], [4.763, 5.337, 18.851], [8.112, 7.401, 24.161], [1.199, 1.053, 20.522], [1.193, 2.436, 18.924], [8.651, 9.596, 15.55], [4.613, 2.154, 24.158], [4.612, 3.62, 22.768], [4.557, 1.052, 20.55], [9.676, 7.538, 20.548], [9.863, 8.554, 24.596], [6.362, 5.025, 20.995], [8.185, 1.211, 20.543], [6.361, 8.557, 24.583], [4.565, 6.638, 20.391], [4.612, 7.406, 24.152], [9.648, 4.488, 17.329], [6.36, 3.306, 24.592], [6.047, 10.777, 17.667], [1.109, 3.617, 22.768], [9.86, 6.112, 24.531], [8.119, 8.866, 22.771], [9.885, 9.127, 19.105], [9.858, 4.736, 23.061], [9.859, 3.304, 24.589], [9.803, 4.945, 20.707], [4.676, 8.373, 19.15], [8.047, 6.296, 20.456], [2.859, 4.738, 23.061], [1.208, 4.994, 18.867], [2.866, 8.556, 24.582], [10.031, 3.563, 19.147], [9.866, 0.864, 24.54], [0.391, 6.01, 16.984], [2.988, 10.258, 20.992], [2.86, 3.306, 24.588], [2.866, 9.989, 23.057], [8.118, 0.89, 22.583], [4.614, 6.141, 22.576], [9.89, 10.236, 20.956], [1.111, 2.153, 24.16], [2.867, 0.865, 24.525], [4.641, 2.61, 19.185], [2.652, 7.545, 20.135], [6.198, 10.207, 20.712], [6.394, 3.657, 19.451], [6.363, 4.738, 23.062], [8.109, 3.613, 22.768], [1.11, 7.403, 24.16], [7.417, 5.374, 18.711], [9.202, 1.099, 13.786], [8.11, 6.141, 22.579], [0.978, 6.425, 20.326], [2.919, 5.103, 20.848], [8.161, 2.752, 19.118], [1.108, 0.894, 22.579], [6.39, 2.221, 20.881], [6.369, 9.989, 23.057], [6.568, 9.126, 18.874], [6.749, 8.049, 14.665], [1.276, 0.882, 15.034], [8.042, 7.918, 16.053], [8.526, 3.684, 15.753], [9.986, 0.532, 15.763], [9.629, 6.998, 15.778], [7.458, 5.261, 15.961], [1.224, 9.942, 19.286], [4.543, 5.282, 15.999], [9.556, 4.128, 14.664], [7.704, 1.652, 13.344], [9.354, 2.086, 16.488], [6.024, 5.569, 17.12], [3.257, 3.336, 17.252], [7.245, 1.046, 11.669], [6.042, 3.299, 17.334], [2.836, 2.322, 20.828], [4.868, 1.672, 17.288], [2.643, 8.526, 17.146], [2.775, 1.606, 14.169], [8.31, 8.197, 18.009], [7.381, 2.636, 14.918], [6.719, 0.186, 13.918], [0.464, 7.359, 18.48], [7.934, 3.35, 12.604], [10.355, 10.16, 17.297], [2.919, 9.134, 18.746], [1.927, 5.317, 16.041]]}, "run_times": ["melt and quench of 2 cells with the learned potential PET-MAD, 64 runs (172 atoms): 2,149 to 5,078 s each on 4 vCPUs (AMD EPYC, Intel Xeon).", "r²SCAN relaxation, 128 runs (172 atoms): 144 to 738 s each on 16 vCPUs (AMD EPYC, Intel Xeon).", "HSE06 single point, 4 runs (172 atoms): 580 to 1,245 s each on 16 vCPUs (AMD EPYC, Intel Xeon)."]}